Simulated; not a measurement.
{"material": "A free film of monoclinic (P2₁/c) Hf0.5Zr0.5O2 with (-101) faces, 4 layers of cations thick, at its crystal's own lattice, bare", "series": ["A free film of monoclinic (P2₁/c) Hf0.5Zr0.5O2 with (-101) faces, at its crystal's own lattice, bare. What changes is the thickness.", "A free film of a compound in the phase monoclinic (P2₁/c) with (-101) faces, 4 layers of cations thick, at its crystal's own lattice, bare. What changes is the compound.", "A free film of Hf0.5Zr0.5O2 with faces that come from the fluorite cube's {110}, 4 layers of cations thick, at its crystal's own lattice, bare. What changes is the phase and its face."], "method": "Plane-wave PAW DFT in VASP 6.6.1, with static nuclei and a 600 eV cutoff, on a neutral periodic film of Hf4Zr4O16 with 14 Å of vacuum and a dipole correction. It was cut from the crystal's r²SCAN+rVV10 structure (indexed on a cell of 5.107, 5.209 and 5.268 Å at 90.0°, 99.2° and 90.0°), with a face of 5.209 × 6.726 Å at 90.0°. Hf and Zr fill alternate planes, which cross the film. Energies are on a 2×1 k-mesh that is shifted off Γ. Levels are on a 2×2 one with Γ, which can miss a band's edge, and so are HSE06's energies, as differences from r²SCAN+rVV10's. One-shot HSE06 is HSE06's energy and levels on r²SCAN+rVV10's orbitals, without self-consistency. There is no vibrational energy, substrate or electrode. The learned potential PET-MAD, with an electrostatic term of ours, relaxed 454 arrangements of a face on 2 cuts between the layers of cations, with the inside held, and then 32 whole films. It also relaxed 14 starts made from the forms that like films take at another thickness or strain, in a smaller cell or in a like compound, or from its own with Hf and Zr exchanged. With steps from PET-MAD, r²SCAN+rVV10 relaxed 7 structures, and this is the lowest. The others ended +0.00, +0.00, +0.17, +0.17, +0.17 and +0.17 eV from it. One that only DFT keeps may have little or no barrier against leaving its phase. No larger cell was searched, and no other phase unless this film or a like one fell into it. Every atom was free, with no symmetry. The other functionals' values are single points on that structure and on its crystal's. By our own marks, a film keeps its phase if at most a twentieth of its middle layers' bonds break, as few are new, and as vectors they lie within 0.42 Å of the crystal's on average. A bond that moves by over 1.2 Å counts as broken.", "known_errors": ["r²SCAN+rVV10's bare surface energies, as means over Wulff shapes, against 17 measured on oxides, nearly all by calorimetry on powders: 28% off on average (our mark is 25%), and 7 are too large in size; the changes between them are 79% off (mark 50%), and 37 of 49 go the right way. This missed our marks. The measurements disagree too: monoclinic ZrO2 has 3.45 J/m² by its heat of solution (Radha et al., 2009), and 1.93 by that of adsorbing water (Drazin and Castro, 2015).", "r²SCAN+rVV10's shifts of the outer atoms, against 18 from diffraction on TiO2, Al2O3, MgO and ZnO: 64% off on average (our mark is 40%), and 12 are too large in size; 16 of 18 have the right sign. This missed our marks.", "The crystals' ionisation energies in HSE06, one-shot or self-consistent, against 9 from photoemission on oxides and GaN: 7% off on average (our mark is 10%), and 3 are too large in size; the changes between them are 71% off (mark 50%), and 24 of 27 go the right way. This missed our marks.", "A search with twice the effort, from another seed, found a lower form, by over 0.02 J/m², in 0 of 40 bare films that keep their phase. The largest gain was 0.00 J/m², or 0% of their mean surface energy.", "The records give the forms so found, but a film with no such start may have missed as much.", "In PBEsol, Quantum ESPRESSO's energies for each area differ from VASP's by 1.1% on average, in 82 of our bare films.", "On average over the 306 of our bare Hf0.5Zr0.5O2 films that had both, one-shot HSE06 differs from self-consistent HSE06 by 0.2% in the energy for each area, +0.05 eV (+0.6%) in the ionisation energy and +0.13 eV (+2.4%) in the gap."], "doubts": ["Some of these results are doubtful; see the notes after them."], "thickness_at_the_crystal's_density_nm": 0.79, "r²SCAN+rVV10_phase": "Of the 34 bonds that its middle has as cut, it has broken 2, and it has made 2 new. As vectors they lie 0.52 Å from the crystal's. The coordination there is 7.2. So it has left its phase, as it was cut.", "energies": {"about": "The film's energy over that of its crystal, for the area of its two faces, so it's their mean.", "excess_energy_J_per_m2": {"r²SCAN+rVV10": 1.63, "r²SCAN": 1.436, "PBEsol": 1.304, "LDA": 1.471, "one-shot HSE06": 1.321, "HSE06": 1.317, "spread_as_percent_of_the_main_value": 20}, "the_compound's_usual_phase": "monoclinic (P2₁/c)", "the_film's_energy_over_that_phase's_crystal_meV_per_cation": {"r²SCAN+rVV10": 891.1, "r²SCAN": 784.8, "PBEsol": 713.1, "LDA": 804.4, "one-shot HSE06": 722.3, "HSE06": 719.9}}, "r²SCAN+rVV10_stress": {"about": "The film's stress beyond its crystal's, as the mean of its two faces. It's positive where a face would shrink, and x is along the cell's first axis.", "excess_stress_N_per_m": {"xx": -2.6, "yy": 1.49, "xy": -0.01}}, "levels_eV": {"the_top's_vacuum_over_the_bottom's": {"r²SCAN+rVV10": 0.0, "r²SCAN": 0.0, "PBEsol": 0.0, "LDA": 0.0, "HSE06": 0.0}, "about_the_edges": "Against the vacuum beside each face. The film's own edges are its last filled and first empty levels, wherever in the film they lie.", "the_film's_own_edges": {"r²SCAN+rVV10": {"top": {"ionisation_energy": 6.64, "electron_affinity": 2.21}, "bottom": {"ionisation_energy": 6.65, "electron_affinity": 2.22}, "gap": 4.43}, "one-shot HSE06": {"top": {"ionisation_energy": 7.38, "electron_affinity": 1.74}, "bottom": {"ionisation_energy": 7.38, "electron_affinity": 1.74}, "gap": 5.64}, "HSE06": {"top": {"ionisation_energy": 7.33, "electron_affinity": 1.81}, "bottom": {"ionisation_energy": 7.34, "electron_affinity": 1.81}, "gap": 5.53}}}, "r²SCAN+rVV10_structure": {"about": "Coordinations are Hoppe's effective ones, with their weighted bond lengths. An anion's charge is Bader's, with its hydrogens'. A face's anions are those down to 1.2 Å under its outer layer of cations.", "space_group_within_0.05_A": "P2_1", "its_cut_leaves_two_like_faces": true, "the_crystal": {"coordination": 6.7, "bond_A": 2.134, "bader_charge_e": 2.66, "anions": ["4 O on 3 cations at 2.09 Å, -1.31 e", "4 O on 4 cations at 2.20 Å, -1.36 e"]}, "layers_of_cations_from_the_top": {"coordination": [5.0, 7.2, 7.2, 5.0], "bond_A": [2.051, 2.162, 2.162, 2.051], "bader_charge_e": [2.6, 2.65, 2.65, 2.6]}, "spacings_between_them_A": [1.795, 1.64, 1.793], "their_changes_from_the_crystal's_percent": [-9.3, -16.8, -9.3], "each_face's_anions_and_any_foreign_ones_inside": {"top": ["1 O on 2 cations at 2.00 Å, -1.29 e", "3 O on 3 cations at 2.11 Å, -1.29 e"], "bottom": ["1 O on 2 cations at 2.00 Å, -1.29 e", "3 O on 3 cations at 2.11 Å, -1.29 e"]}, "cell_A": [[5.209, 0.0, 0.0], [0.0, 6.726, 0.0], [0.0, 0.0, 21.1]], "fractional_positions": {"O": "0.4799 0.6251 0.6686; 0.7477 0.1390 0.6445; 0.2636 0.0971 0.6278; 0.9046 0.8283 0.5873; 0.7705 0.4327 0.5635; 0.2551 0.3818 0.5482; 0.4124 0.7380 0.5409; 0.5930 0.0867 0.5215; 0.0929 0.9454 0.4782; 0.9132 0.2944 0.4591; 0.7546 0.6500 0.4517; 0.2704 0.5992 0.4365; 0.4049 0.2036 0.4125; 0.7636 0.9345 0.3722; 0.2476 0.8926 0.3555; 0.9795 0.4065 0.3314", "Zr": "0.4955 0.3550 0.6291; 0.9771 0.1345 0.5547; 0.4768 0.8972 0.4452; 0.9953 0.6766 0.3709", "Hf": "0.5360 0.8751 0.6187; 0.0422 0.6423 0.5229; 0.5425 0.3891 0.4769; 0.0359 0.1564 0.3813"}}, "notes_on_the_results": {"doubts": ["This film has left the phase that it was cut from, so its values are those of what it became, and its energy for each area isn't that phase's surface energy. "]}, "run_times": ["a crystal's r²SCAN+rVV10 relaxation in VASP, with steps from PET-MAD, 5 runs (12 to 24 atoms): 246 to 776 s each on 16 vCPUs (AMD EPYC, Intel Xeon).", "a search of the faces with the learned potential PET-MAD, 2 runs (24 atoms): 296 to 379 s each on 16 vCPUs (AMD EPYC).", "a film's r²SCAN+rVV10 relaxation in VASP, with steps from PET-MAD, 10 runs (24 atoms): 318 to 2,178 s each on 8 vCPUs (AMD EPYC, Intel Xeon).", "relaxations with the learned potential PET-MAD, 2 runs (24 atoms): 44 to 50 s each on 8 vCPUs (AMD EPYC, Intel Xeon).", "a film's single points in VASP, in r²SCAN+rVV10, r²SCAN, PBEsol and the LDA, with Bader's charges by critic2 (24 atoms): 760 s on 8 vCPUs (AMD EPYC).", "a film's one-shot HSE06 single point in VASP, after one in r²SCAN+rVV10 (24 atoms): 264 s on 16 vCPUs (AMD EPYC).", "a film's HSE06 single point in VASP, after one in r²SCAN+rVV10 (24 atoms): 1,797 s on 16 vCPUs (AMD EPYC).", "a crystal's single points in VASP, in r²SCAN+rVV10, r²SCAN, PBEsol and the LDA, with Bader's charges by critic2 (12 atoms): 119 s on 8 vCPUs (Intel Xeon).", "a crystal's one-shot HSE06 single point in VASP, after one in r²SCAN+rVV10, 2 runs (12 atoms): 100 to 210 s each on 8 vCPUs (AMD EPYC, Intel Xeon).", "a crystal's HSE06 single point in VASP, after one in r²SCAN+rVV10 (12 atoms): 904 s on 16 vCPUs (AMD EPYC).", "a crystal's single points in VASP, in r²SCAN+rVV10, r²SCAN, PBEsol and the LDA, with Bader's charges by critic2 (12 atoms): 322 s on 16 vCPUs (AMD EPYC).", "a crystal's HSE06 single point in VASP, after one in r²SCAN+rVV10 (12 atoms): 929 s on 32 vCPUs (AMD EPYC)."]}